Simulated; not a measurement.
{"formula": "Ag2FeGaO4", "space_group": "P-3m1", "property": "phonon spectrum", "method": {"name": "harmonic phonons by finite displacements in r²SCAN+U", "program": "The DFT code for the forces and phonopy 4.13 for the interpolation, with our own scripts for the force constants and sums", "known_error": "In our tests of r²SCAN on magnetic insulators, mostly with a U, the highest optical frequency at Γ, without any longitudinal shift, was typically 1% from the measured one and at worst 35% (17 crystals), and the entropy, which lacks the spins' part, up to 22% too low (4)."}, "notes": ["The force constants are from frozen waves at 12 distinct wavevectors, on a superlattice that is at least 10 Å across.", "In its magnetic state the force constants repeat in a cell 2 times the primitive one, in which modes are counted.", "The LO–TO splitting is from Born charges and ε∞ found by perturbation theory with PBEsol+U, on the crystal as relaxed in PBEsol+U, with a U of 3.5 eV on Fe, so the longitudinal modes and the highest frequency are less sure than the rest.", "The modes are counted in a larger cell than the crystal's primitive one, and each wave holds several of the crystal's own. So Γ, the zone's boundary and a wave that doubles the cell are here the larger cell's, and no frequency counts as the crystal's value at one of those.", "The sums over the modes are given whether or not the crystal survives to each temperature, and leave out anharmonicity, thermal expansion and the spins' part.", "An instability between the calculated wavevectors could be missed, as could a weak one to a uniform strain.", "The Debye temperature is that of a Debye spectrum with the same mean frequency, and can lie far from the usual one, which rests on the sound waves.", "The dispersion's lines are in the reciprocal axes of the conventional cell, and run from Γ up to the wave that doubles the cell in which modes are counted, so each point also has the modes that are folded onto it. A point with * is interpolated, which is least sure for the lowest branches, and can make a real mode imaginary. At ζ = 0 the longitudinal modes have their shift for that direction. The moments make some equivalent directions unlike. Each line is only one of those, and its indices don't say which.", "Wavevectors q are in the reciprocal axes of the conventional cell.", "The remaining notes are on the crystal's structure and ground state.", "In our tests on oxides, the gap in r²SCAN with a U missed measured ones by 0.5 eV on average, and was about as often too wide as too narrow.", "r²SCAN+U can choose the wrong magnetic order, or give one to a crystal that really has none."], "values": {"has_imaginary_modes": false, "highest_frequency_cm-1": 686, "dispersion_in_the_larger_cell_cm-1": {"(ζ, 0, 0)": {"ζ = 0": [0, 0, 0, 33, 33, 57, 57, 78, 80, 82, 83, 114, 119, 129, 157, 163, 176, 178, 183, 185, 212, 293, 322, 330, 338, 340, 350, 352, 355, 355, 361, 366, 366, 393, 440, 443, 444, 455, 472, 483, 541, 562, 568, 593, 614, 632, 647, 686], "ζ = 1/4*": [65, 66, 70, 89, 91, 92, 95, 106, 110, 117, 134, 142, 153, 158, 161, 180, 192, 232, 233, 243, 246, 259, 298, 323, 329, 343, 371, 383, 389, 390, 397, 400, 410, 413, 417, 425, 477, 499, 506, 515, 533, 544, 560, 570, 577, 612, 618, 655], "ζ = 1/2": [79, 79, 81, 81, 114, 114, 120, 120, 128, 128, 157, 157, 162, 162, 177, 177, 181, 181, 183, 183, 326, 326, 339, 339, 349, 349, 363, 363, 402, 402, 431, 431, 443, 443, 447, 447, 455, 455, 475, 475, 559, 559, 569, 569, 593, 593, 615, 615]}, "(ζ, ζ, 0)": {"ζ = 0": [0, 0, 0, 33, 33, 57, 57, 78, 80, 82, 83, 114, 119, 129, 157, 163, 176, 178, 183, 185, 212, 293, 318, 329, 338, 340, 349, 353, 355, 355, 361, 366, 366, 393, 440, 443, 444, 455, 472, 486, 541, 562, 568, 593, 614, 632, 647, 686], "ζ = 1/3*": [72, 75, 77, 96, 99, 100, 104, 104, 106, 145, 148, 148, 156, 158, 160, 165, 194, 240, 248, 270, 281, 282, 303, 305, 350, 364, 373, 391, 394, 396, 404, 405, 411, 413, 413, 426, 499, 508, 519, 524, 526, 545, 546, 559, 593, 594, 603, 649], "ζ = 1/2": [79, 79, 81, 81, 114, 114, 120, 120, 128, 128, 157, 157, 162, 162, 177, 177, 181, 181, 183, 183, 326, 326, 339, 339, 349, 349, 363, 363, 402, 402, 431, 431, 443, 443, 447, 447, 455, 455, 475, 475, 559, 559, 569, 569, 593, 593, 615, 615]}, "(0, 0, ζ)": {"ζ = 0": [0, 0, 0, 33, 33, 57, 57, 78, 80, 82, 82, 114, 119, 129, 157, 163, 176, 178, 183, 185, 212, 293, 315, 329, 338, 339, 349, 351, 353, 355, 355, 361, 366, 366, 393, 440, 443, 444, 455, 473, 562, 568, 593, 614, 619, 647, 660, 686], "ζ = 1/4*": [9, 9, 28, 28, 53, 63, 63, 79, 80, 80, 80, 114, 117, 133, 151, 152, 168, 176, 177, 183, 239, 287, 316, 329, 337, 340, 348, 348, 351, 358, 358, 360, 365, 365, 393, 438, 444, 447, 455, 473, 562, 567, 595, 614, 623, 645, 667, 685], "ζ = 1/2": [18, 18, 19, 19, 72, 72, 72, 73, 79, 80, 101, 106, 114, 116, 139, 146, 173, 173, 176, 183, 263, 272, 316, 329, 337, 340, 346, 348, 348, 358, 362, 362, 363, 363, 394, 437, 444, 446, 458, 472, 563, 565, 596, 613, 627, 644, 676, 683]}}, "density_of_states": {"bin_width_cm-1": 40, "percent_of_modes": [0, 7, 14, 8, 8, 5, 3, 3, 8, 9, 10, 3, 6, 5, 6, 4, 2, 0]}, "mean_frequency_cm-1": 315, "mean_frequency_by_element_cm-1": {"Ag": 123, "Fe": 245, "Ga": 229, "O": 451}, "debye_temperature_of_the_mean_frequency_K": 605, "widest_gap_cm-1": 0, "zero_point_energy_meV_per_atom": 58.6, "vibrational_free_energy_meV_per_atom": {"50 K": 58, "100 K": 56, "200 K": 45, "298 K": 25, "600 K": -72, "1000 K": -256}, "vibrational_entropy_J_per_K_mol_atoms": {"50 K": 2.0, "100 K": 6.5, "200 K": 15.3, "298 K": 22.6, "600 K": 38.0, "1000 K": 50.2}, "isochoric_heat_capacity_J_per_K_mol_atoms": {"50 K": 4.2, "100 K": 9.2, "200 K": 16.3, "298 K": 20.0, "600 K": 23.5, "1000 K": 24.4}, "isochoric_specific_heat_at_298_K_J_per_g_K": 0.395, "mean_on_site_force_constant_N_per_m": {"Ag": 138, "Fe": 238, "Ga": 255, "O": 206}, "rms_displacement_along_one_axis_at_298_K_Å": {"Ag": 0.091, "Fe": 0.072, "Ga": 0.067, "O": 0.075}, "rms_displacement_along_one_axis_at_0_K_Å": {"Ag": 0.04, "Fe": 0.04, "Ga": 0.036, "O": 0.052}, "rms_displacement_by_axis_at_298_K_Å": {"Ag": {"c": 0.068, "perpendicular to c": 0.1}, "Fe": {"c": 0.082, "perpendicular to c": 0.067}, "Ga": {"c": 0.075, "perpendicular to c": 0.063}, "O": {"c": 0.072, "perpendicular to c": 0.076}}}, "structure": {"cell": {"a": 3.012, "c": 12.442}, "sites": [["Ag", "2d", "1/3", "2/3", 0.2512], ["Fe", "1a", 0, 0, 0], ["Ga", "1b", 0, 0, 0.5], ["O", "2d", "1/3", "2/3", 0.0834], ["O", "2d", "1/3", "2/3", 0.4201]], "relaxed_in": "r²SCAN+U (U = 2.5 eV on Fe)", "starting_structure": "a calculated one from the Open Quantum Materials Database"}, "ground_state": {"method": "r²SCAN+U", "program": "dft", "energy_above_hull_meV_per_atom": 2, "magnetic_order": "antiferromagnetic"}, "notes_on_the_results": {"notes": ["At Γ the optical modes are at 33, 33, 57, 57, 78, 80, 82, 82, 114, 119, 129, 157, 163, 176, 178, 183, 185, 212, 293, 315, 329, 338, 339, 349, 351, 353, 355, 355, 361, 366, 366, 393, 440, 443, 444, 455, 472, 541, 562, 568, 593, 614, 632, 647 and 686 cm⁻¹. That is without the field of a longitudinal wave, which raises no mode above the highest.", "On the zone's boundary, where a wave doubles the cell, the lowest mode at each point is 18 cm⁻¹ at q = (0, 0, 1/2), 65 cm⁻¹ at q = (1/4, 0, 0), 66 cm⁻¹ at q = (1/4, 0, 1/2), 79 cm⁻¹ at q = (1/2, 0, 0), 79 cm⁻¹ at q = (1/2, 0, 1/2), 88 cm⁻¹ at q = (1/4, 1/4, 0) and 89 cm⁻¹ at q = (1/4, 1/4, 1/2). The softest has 41% of its kinetic energy on Ga, 40% on Ag and 19% on O, and moves the atoms mostly perpendicular to c.", "The spectrum has no gap wider than 6 cm⁻¹.", "The forces are those of its calculated antiferromagnetic order at 0 K."]}, "run_times": {"this_property": ["r²SCAN+U single point, 179 runs (spin-polarised): from 19 s (32 atoms, 64 k-points) to 7.5 min (128 atoms, 16 k-points) on 16 vCPUs, summing to 5.8 h.", "PBEsol+U single point (32 atoms, 24 k-points, spin-polarised): 24 s on 4 vCPUs (AMD EPYC).", "PBEsol+U single point, 2 runs (32 atoms, spin-polarised): 21 s (96 k-points) and 30 s (128 k-points) on 16 vCPUs.", "PBEsol+U relaxation (32 atoms, 56 k-points, spin-polarised, 5 steps): 24 s on 16 vCPUs (AMD EPYC).", "PBEsol+U single point with band energies, 3 runs (32 atoms, 96 k-points, spin-polarised): from 20 s (bands at 17 k-points) to 58 s (bands at 122 k-points) on 16 vCPUs (AMD EPYC), summing to 1.9 min.", "PBEsol+U DFPT permittivity and Born charges with their ground state (32 atoms, 60 k-points, further k-points of its own for the field's response, spin-polarised): 3.9 min on 16 vCPUs (AMD EPYC).", "phonopy, phonon spectrum and thermal properties from given force constants (16 atoms): 4 s on 4 vCPUs (AMD EPYC).", "phonopy, phonon density of states from given force constants (16 atoms): 3 s on 4 vCPUs (AMD EPYC).", "phonopy, phonon dispersion from given force constants (16 atoms): 2 s on 4 vCPUs (AMD EPYC).", "Together these used 95 vCPU-hours."]}}